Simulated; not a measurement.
{"formula": "Rb2SrCaAs2", "space_group": "P-4m2", "property": "effective masses", "method": {"name": "r²SCAN+rVV10 without spin–orbit coupling or phonons, as the bare bands' conductivity masses, averaged over each edge's carriers at 300 K", "program": "The DFT code and BoltzTraP2 26.3.1", "known_error": "In our tests against HSE06 with spin–orbit coupling, r²SCAN's mean masses were 8% off for the electrons of 12 semiconductors and 13% off for the holes of nine, which were mostly too light."}, "notes": ["A carrier's mass is the harmonic mean over directions.", "The distance to the next band is the least at one k-point, among the states within 0.1 eV of the edge.", "Spin–orbit coupling splits a degenerate valence top, and can make the holes' density-of-states mass lighter.", "The remaining notes are on the crystal's structure and ground state.", "The gap in r²SCAN+rVV10 is typically 20 to 30% too narrow, by our tests."], "structure": {"cell": {"a": 5.263, "c": 7.928}, "sites": [["Rb", "2g", 0, 0.5, 0.3764], ["Sr", "1a", 0, 0, 0], ["Ca", "1b", 0.5, 0.5, 0], ["As", "2g", 0, 0.5, 0.8095]], "relaxed_in": "r²SCAN+rVV10", "starting_structure": "a calculated one from the Open Quantum Materials Database"}, "values": {"electron_mass_mₑ": 0.26, "electron_masses_by_direction_mₑ": {"in the ab plane": 0.23, "along c": 0.33}, "electron_density_of_states_mass_mₑ": 0.26, "effective_density_of_conduction_states_at_300_K_per_cm3": 3.3e+18, "conduction_bottom_at": "Γ", "distance_to_the_next_conduction_band_eV": 0.93, "hole_mass_mₑ": 1.6, "hole_masses_by_direction_mₑ": {"in the ab plane": 2.3, "along c": 1.0}, "hole_density_of_states_mass_mₑ": 2.5, "effective_density_of_valence_states_at_300_K_per_cm3": 9.7e+19, "valence_top_at": "M", "distance_to_the_next_valence_band_eV": 0.0}, "ground_state": {"method": "r²SCAN+rVV10", "program": "dft", "energy_above_hull_meV_per_atom": 26, "magnetic_order": "none"}, "notes_on_the_results": {"notes": ["Two bands meet at the valence top, to within 5 meV."]}, "run_times": {"this_property": ["r²SCAN+rVV10 single point with band energies, 3 runs (6 atoms, 36 k-points): from 14 s (bands at 107 k-points) to 19 s (bands at 54 k-points) on 4 vCPUs (Intel Xeon), summing to 52 s.", "r²SCAN+rVV10 single point with band energies, 3 runs (6 atoms, 36 k-points): from 6 s (bands at 163 k-points) to 17 s (bands at 320 k-points) on 16 vCPUs (Intel Xeon), summing to 35 s.", "BoltzTraP2, band interpolation and Boltzmann transport (6 atoms, 5 bands, 335 irreducible k-points): 11 s on 4 vCPUs (AMD EPYC).", "Together these used 14 vCPU-minutes."]}}